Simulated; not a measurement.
{"formula": "Ba3Si", "space_group": "Pnma", "property": "Bader charges", "method": {"name": "r²SCAN+rVV10, with Bader's analysis of the density", "program": "our DFT code", "known_error": "In our tests on over 100 crystals, our DFT code's and VASP's mean charges of an element differed by 0.01 e in the median, and by about 0.3 e at most, in perchlorates, where our DFT code's match a calculation with all the electrons."}, "notes": ["A Bader charge is not an oxidation state: in a salt it's usually smaller, and in an alloy it also counts how the atoms share the space.", "Our own script averages the atoms' charges, and gives any maximum of the density on a bond between two like atoms of a non-metal or metalloid to those atoms.", "Electrons between the atoms, as in an electride, count as an atom's unless the density has a maximum there."], "caution": "Some of these results are doubtful; see the notes after them.", "values": {"mean_charges_e": {"Ba": null, "Si": -2.17}, "mean_basin_volumes_Å3": {"Ba": 39.4, "Si": 52.5}, "electrons_outside_the_atoms_per_formula_unit": null}, "structure": {"cell": {"a": 8.453, "b": 11.126, "c": 7.495}, "sites": [["Ba", "4c", 0.0324, 0.25, 0.1177], ["Ba", "8d", 0.1732, 0.062, 0.6897], ["Si", "4c", 0.4024, 0.25, 0.9627]], "relaxed_in": "r²SCAN+rVV10", "starting_structure": "a calculated one from the Alexandria database"}, "ground_state": {"method": "r²SCAN+rVV10", "program": "our DFT code", "energy_above_hull_meV_per_atom": 77, "magnetic_order": "none"}, "notes_on_the_results": {"notes": ["The density has maxima away from the nuclei, whose 0.30 electrons per formula unit belong to no atom.", "Some are so faint that a small change of the density could remove them. Ba has +0.82 e with them and about +0.72 without, so its charge is not settled.", "The basins leave out 3% of the cell, where the density is under 0.001 electrons per bohr³ or belongs to no atom."]}, "run_times": {"this_property": ["Our DFT code, r²SCAN+rVV10 single point with Bader charges (16 atoms, 144 k-points): 27 s on 16 vCPUs (AMD EPYC)."]}}